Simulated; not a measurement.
{"fragment": "CH2CHCHC", "formula": "C4H4", "face": "Ru(0001)", "about": "Part of a network of reactions for the thermal atomic layer deposition of Ru on itself. The slab was cut from the crystal at rev-vdW-DF2's lattice (a = 2.711, c = 4.276 Å), and is 6.4 Å thick, with its lowest 50% of atoms held. In rev-vdW-DF2's tests of this slab with Cl, CO and an adatom, a finer k-mesh than the energies' moved an energy of adsorption by up to 0.01 eV (0.5%), a wider cell (where the site was the same) by 0.01 eV (0.6%), and more held layers by 0.07 eV (3.3%), where the percentages are of those energies' mean size.", "method": "Plane-wave PAW DFT. rev-vdW-DF2 made the structures and vibrations, from starts that learned potentials proposed, and r²SCAN+rVV10, optB88-vdW and RPBE are single points on those structures. optB88-vdW is close kin to rev-vdW-DF2, so their agreement shows little, and RPBE has no dispersion, so it binds large fragments too weakly. A star marks what is adsorbed. Each fragment is alone in its cell on a clean face, where a film that grows is crowded and rough. Energies are electronic, with no zero-point energy unless they say so. The slab is Ru64, with its lowest 32 atoms held, in a cell of 1.02 nm² by 22.5 Å, with a dipole correction. Its k-mesh is 2×2 shifted for structures and 3×3 shifted for energies, which are extrapolated from a Gaussian smearing of 0.2 eV. Each energy had a search for lower electronic states. rev-vdW-DF2's also tested for a magnet, and the other methods have spin only where it found one. Free molecules and solids were relaxed in rev-vdW-DF2 too, in cells and meshes of their own, and each method has one cutoff for them and the slab. Atoms count as bonded within 1.22 times the sum of their covalent radii plus 0.1 Å, and hollows of different stacking aren't told apart. Wavenumbers are with the slab held still, so by the reduced mass the stretch of a bond to one of its atoms is too low, by up to about half where that atom is much the lighter.", "search": "The learned potential PET-MAD relaxed 56 starts, which were made by docking it at random sites. It then tried 32 changes to the lowest. Another learned potential relaxed 96 more starts. DFT relaxed 4 of the proposed structures.", "known_errors": ["Against 9 binding energies of H, O and small molecules on Ru, Rh and Ir, derived from measurements, the mean absolute error was 0.33 eV (29% of the mean size) in rev-vdW-DF2, 0.49 (43%) in r²SCAN+rVV10, 0.33 (29%) in optB88-vdW and 0.29 (25%) in RPBE. In rev-vdW-DF2, all of them were too strong. RPBE's error is mostly that of NH₃ and two alkanes, which it binds too weakly or not at all. In rev-vdW-DF2, 7 differences between them of over 0.2 eV (0.61 on average) were 25% off, and 100% had the right sign. So rev-vdW-DF2 missed our pass mark (0.2 eV and 25%, with differences under 50% off and 85% right in sign). Trends between faces are barely tested. No measured case had a halogen, a precursor or a large ligand, or was on Mo or a compound.", "A random 75 early fragments were searched again, about three times as hard and from another seed. In rev-vdW-DF2 that found a state over 0.1 eV lower (3% of a mean formation energy) in 6 of them, by at most 0.8 eV. The larger ones among them had had about 50 to 65 starts on PET-MAD, where later ones have 112."], "formation_energy_eV": {"reaction": "4 CH4(g) → CH2CHCHC* + 6 H2(g)", "rev-vdW-DF2": 2.86, "r²SCAN+rVV10": 3.17, "optB88-vdW": 2.96, "RPBE": 4.41, "range": "1.55 eV, 46% of their mean size (0.31 eV without RPBE)", "signs": "agree"}, "in_rev-vdW-DF2": {"bonded": "C to 3 Ru; C to 1 Ru (×3)", "bonds_to_the_slab_Å": {"C1–Ru(s)": [2.0, 2.0, 2.11], "C2–Ru(s)": [2.18], "C4–Ru(s)": [2.51], "C6–Ru(s)": [2.2]}, "own_bonds_Å": {"C1–C2": 1.44, "C2–H3": 1.1, "C2–C4": 1.45, "C4–H5": 1.1, "C4–C6": 1.42, "C6–H7": 1.1, "C6–H8": 1.09}, "bader_charge_e": -0.64, "bader_charges_e": {"C1": -0.51, "C2": -0.09, "H3": 0.06, "C4": -0.08, "H5": 0.05, "C6": -0.14, "H7": 0.04, "H8": 0.04}, "work_function_eV": {"clean": 5.3, "with_it": 4.74}, "d_band_centre_of_the_bonded_atoms_when_clean_eV": -1.46, "largest_move_of_a_slab_atom_Å": 0.13, "wavenumbers_cm-1": "80 155 238 278 378 452 473 493 642 707 775 850 902 933 1050 1136 1201 1315 1358 1422 2973 3009 3032 3072", "poses_and_their_eV_above_it_on_the_structures_mesh": [["C to 3 Ru; C to 1 Ru (×3)", 0.0], ["C to 3 Ru; C to 1 Ru (×2); C to 2 Ru; H to 1 Ru", 0.02], ["C to 3 Ru; C to 1 Ru (×2); C to 2 Ru", 0.03], ["C to 3 Ru; C to 1 Ru (×3)", 0.23]], "structure_Å": "C1 0.00 0.00 1.26; C2 1.07 -0.41 2.12; H3 0.98 -1.31 2.74; C4 2.28 0.38 2.27; H5 3.14 -0.17 2.66; C6 2.38 1.80 2.24; H7 1.46 2.38 2.41; H8 3.27 2.24 2.69; Ru(s) -1.37 -0.89 0.10; Ru(s) 1.46 -0.87 0.02; Ru(s) 0.03 1.60 0.05; Ru(s) 2.79 1.52 0.09"}, "run_times": ["a search for a fragment's poses with the learned potential PET-MAD (72 atoms): 171 s on 16 vCPUs (AMD EPYC).", "relaxations with a learned potential, and not DFT (72 atoms): 11 s on one shared H100.", "rev-vdW-DF2 relaxation of a slab, 5 runs (64 to 72 atoms): 29 to 111 s each on 16 vCPUs (AMD EPYC).", "rev-vdW-DF2 single point on a slab, with a search for lower electronic states, 4 runs (64 to 72 atoms): 16 to 310 s each on 16 vCPUs (AMD EPYC).", "r²SCAN+rVV10 single point on a slab, with a search for lower electronic states, 2 runs (64 to 72 atoms): 130 to 177 s each on 16 vCPUs (AMD EPYC).", "optB88-vdW single point on a slab, with a search for lower electronic states, 2 runs (64 to 72 atoms): 32 to 45 s each on 16 vCPUs (AMD EPYC).", "RPBE single point on a slab, with a search for lower electronic states, 2 runs (64 to 72 atoms): 24 to 35 s each on 16 vCPUs (AMD EPYC).", "rev-vdW-DF2 force constants of an adsorbate by finite differences in the DFT code, 2 runs (72 atoms): 264 to 296 s each on 16 vCPUs (AMD EPYC)."]}